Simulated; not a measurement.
{"formula": "ScNi4Ag", "space_group": "F-43m", "property": "plasma frequency and Fermi velocity", "method": {"name": "r²SCAN", "program": "The DFT code and BoltzTraP2 26.3.1", "known_error": "In our tests on 28 metals, its plasma frequencies missed the measured ones by 13% in the median and were mostly too high, most of all in the magnets Fe and FeSn, at 1.7 and 2.6 times the measured."}, "notes": ["BoltzTraP2 interpolated the bands from 104 irreducible k-points. The sums over the Fermi surface are at 300 K, without spin–orbit coupling. The plasma frequency is Drude's, unscreened. All electrons are taken to have one mean free path λ, which isn't calculated. Correlations that make electrons heavier are left out.", "These are the figures of the magnetic order that is given, and can change much with that order."], "caution": "The crystal's structure or ground state is in some doubt; see the notes after the results.", "values": {"plasma_frequency_eV": 3.09, "rms_fermi_velocity_1e5_m_per_s": 2.41, "resistivity_times_mean_free_path_1e-16_ohm_m2": 15.9, "spin_polarisation_of_current_percent": 16}, "structure": {"cell": {"a": 6.771}, "sites": [["Sc", "4a", 0, 0, 0], ["Ni", "16e", 0.6247, 0.6247, 0.6247], ["Ag", "4c", 0.25, 0.25, 0.25]], "relaxed_in": "r²SCAN", "starting_structure": "a calculated one from the Open Quantum Materials Database"}, "ground_state": {"method": "r²SCAN", "program": "dft", "energy_above_hull_meV_per_atom": 1, "magnetic_order": "ferromagnetic"}, "notes_on_the_results": {"notes": ["The mean plasma frequency is 2.36 eV for the majority spin and 2.00 eV for the minority spin, which add in squares. In these sums the two spins have 0.13 and 0.69 states per eV and atom, with root-mean-square velocities of 4.68 and 1.70 × 10⁵ m/s. With one relaxation time, the current's spin polarisation is 16%, in favour of the majority spin.", "The remaining notes are on the crystal's structure and ground state.", "DFT often gives a metal weak moments that the real one lacks, so this one's may not be real."]}, "run_times": {"this_property": ["r²SCAN single point with band energies, 2 runs (6 atoms, 11×11×11 k-mesh, spin-polarised): 18 s (bands at 45 k-points) and 22 s (bands at 104 k-points) on 4 vCPUs (AMD EPYC).", "r²SCAN single point with band energies (6 atoms, 11×11×11 k-mesh, bands at 320 k-points, spin-polarised): 19 s on 16 vCPUs (AMD EPYC).", "BoltzTraP2, band interpolation and Boltzmann transport, 2 runs (6 atoms, 13 bands): 12 s (45 irreducible k-points) and 12 s (104 irreducible k-points) on 4 vCPUs (Intel Xeon).", "Together these used 9.3 vCPU-minutes."]}}